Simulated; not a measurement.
{"formula": "BaMoO3", "space_group": "Pm-3m", "property": "surface energy and work function", "of": {"face": "(1 0 0)", "terminations": ["BaO, with MoO2 at 2.00 Å beneath it as cut", "MoO2, with BaO at 2.00 Å beneath it as cut"]}, "method": {"name": "r²SCAN on a slab", "program": "dft", "known_error": "In our r²SCAN tests on four faces of Fe and Ni, work functions were 0.25 to 1.0 eV too low, and Fe's mean surface energy matched measurement; other magnets' are untested."}, "notes": ["The slab was started in the crystal's magnetic order, and no other was tried at the face.", "The surface stress is rough: in our test on one face of a metal, it went from 0.8 to 1.9 N/m with the mesh and the thickness.", "The moments are sizes, for each element's outermost atoms, however deep those lie. Each is within a sphere whose radius is about 0.4 of its atom's shortest bond, so a change in that bond at the face changes the value by that alone.", "The cut breaks 24.1 Ba–O (2.86 Å) and 6.0 Mo–O (2.00 Å) bonds per nm², for the two new faces together.", "The slab's two sides differ, so its energy and stress are their means, and any pair of numbers is in the order of the terminations.", "In r²SCAN+U (U = 2.7 eV on Mo) the crystal is a metal. Here it's relaxed and cut without the U, since our slabs can't be started from the orbitals that it fills with one. The slab's d or f electrons may still have settled in other orbitals than the crystal's, which isn't checked directly.", "The slab's atoms weren't shaken in DFT, so any distortion that orders the orbitals at the face may have been missed. In our tests with a U on six faces whose ions have a choice of orbitals, shaking lowered two surface energies, by 12 and 23%.", "The slab is bare and stoichiometric. A learned potential (PET-OMat) chose its cut and starting positions, from which r²SCAN relaxed it, with its middle held. A reconstruction may have been missed, and no other thickness was tried.", "The remaining notes are on the crystal's structure and ground state.", "Without a U, r²SCAN can turn an insulating oxide or halide with moments into a metal.", "r²SCAN can give a metal moments that are too large, or that the real one lacks, and can choose the wrong order."], "caution": "Some of these results are doubtful; see the notes after them.", "values": {"mean_surface_energy_J_per_m2": 1.28, "work_function_eV": [1.03, 3.53], "mean_tensile_surface_stress_averaged_over_directions_N_per_m": 3.1, "outer_atoms_move_out_from_slab_middle_A": [{"Ba": -0.1, "O": 0.01}, {"Mo": -0.04, "O": 0.01}], "moment_within_spheres_of_topmost_atoms_μB": [{"Mo": 0.85}, {"Mo": 0.8}], "their_moment_within_spheres_in_the_crystal_μB": [{"Mo": 0.82}, {"Mo": 0.82}]}, "structure": {"cell": {"a": 4.054}, "sites": [["Ba", "1a", 0, 0, 0], ["Mo", "1b", 0.5, 0.5, 0.5], ["O", "3c", 0, 0.5, 0.5]], "relaxed_in": "r²SCAN", "starting_structure": "a calculated one from the Materials Project", "slab": {"atoms": 30, "thickness_A": 12.0, "surface_cell": {"a": 5.77, "b": 5.77, "gamma": 90.0}}}, "ground_state": {"method": "r²SCAN", "program": "dft", "energy_above_hull_meV_per_atom": 0, "magnetic_order": "antiferromagnetic"}, "notes_on_the_results": {"notes": ["A work function as low as this is doubtful, and the real one is probably higher.", "The remaining notes are on the crystal's structure and ground state.", "In its magnetic order, a distortion strains the crystal by up to 1.1%, which is averaged out in the structure that is given."]}, "run_times": {"this_property": ["The learned potential PET-OMat, first guess at the structure, which DFT may not use (10 atoms): 8 s on 4 vCPUs (Intel Xeon).", "The learned potential PET-OMat, screening and relaxations of candidate slabs, 3 runs (at most 96 atoms): from 54 s (1 face) to 2.4 min (7 faces) on 16 vCPUs (AMD EPYC), summing to 4.3 min.", "r²SCAN relaxation in a fixed cell, 4 runs (spin-polarised, cell with vacuum): from 4.9 min (30 atoms, 49 k-points, 6 steps) to 39 min (50 atoms, 28 k-points, 10 steps) on 16 vCPUs, summing to 80 min.", "r²SCAN single point, 7 runs (spin-polarised): from 32 s (10 atoms, 1,700 k-points) to 19 min (50 atoms, 60 k-points, cell with vacuum) on 16 vCPUs, summing to 37 min.", "r²SCAN single point with band energies (50 atoms, 60 k-points, bands at 18 k-points, spin-polarised, cell with vacuum): 11 min on 16 vCPUs (AMD EPYC).", "Together these used 35 vCPU-hours.", "These runs were for 4 cuts of its faces together."]}}